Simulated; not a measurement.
{"formula": "Zn2TiON2", "space_group": "Cmc2_1", "property": "barrier to an ion's migration", "of": {"ion": "Zn", "charge": 2, "mechanism": "vacancy", "path": "the easiest"}, "method": {"name": "r²SCAN in a supercell, on paths from nudged elastic bands in the learned potential PET-MAD", "program": "The DFT code, with UPET 0.3.1 and ASE 3.30 for the paths", "known_error": "For doubly charged ions in crystals without moments we have compared only four barriers with measurements, which plain r²SCAN missed by 0.1 to 0.3 eV, three of them too low."}, "notes": ["The barrier is the least energy, above the lowest form of one isolated vacancy, at which the hops that were found join into an endless path. The energy to make the vacancy, its binding to other defects, and zero-point motion are left out.", "The supercell has 72 atoms and repeats every 9.7 Å, with the crystal's lattice held. The vacancy is made by removing Zn²⁺, against a uniform background charge, so no polaron goes with it.", "The potential's own figures and the size corrections come from structures that the learned potential PET-MAD relaxed and DFT didn't. The potential was trained on r²SCAN, and has no notion of charge.", "Each energy has its own size correction, for the strain between the defect and its periodic copies, which the potential finds in a cell of 288 atoms. By a sum over point charges, the charge's interaction with its copies makes the barrier too high by about 0.4 eV divided by the static permittivity, which wasn't calculated.", "The search follows a limited number of forms and hops, and can miss a lower path.", "Fixed settings of the search for hops, unless a run says otherwise: BFGS relaxes the defect's forms to 0.015 eV/Å or for 150 steps, whichever comes first. Each hop is first relaxed halfway along, in up to 5 of the roomiest ways past the atoms in between. Only hops that may bear on a barrier, and a few more, get a band, by one of those ways. Another way gets one only if its middle lies below that band's top, so a lower way can be missed. A band starts with 5 to 9 images between its ends, and has springs of 1 eV/Å² and the improved tangent. FIRE moves it to 0.3 eV/Å or for 25 steps, and then, with its top image climbing and looser limits for the others, to 0.04 eV/Å or for 80 steps. A band that passes a resting place is split there. A top image that hasn't settled is then moved on its own, by BFGS. A hop is given up if its ends relax to other places, if over 0.12 eV/Å is left on its top image, or if an atom jumps over 2.2 Å between images. In a larger cell BFGS relaxes each form and saddle to 0.01 eV/Å or for 110 steps, with a saddle kept from moving along its unstable mode, or along its band if none is found. It counts as lost there if its fastest atom's distance to one of its 4 nearest neighbours changes by over 0.3 Å. Any band still running 120 minutes into the search is stopped, and so is any relaxation at 180 minutes.", "Fixed settings of the denser bands in PET-MAD: up to 12 hops that still have no saddle, and may decide the easiest path or the barrier that was asked for, get such bands from two starts, and keep the lower. Those have 7 to 35 images between their ends, whatever number the run has set, and springs of 5 eV/Å². FIRE moves them whole for up to 250 steps, and only then do their top images climb, by BFGS. They are given up 220 minutes into the search, and in this potential the search's other two limits on time are 180 minutes longer than usual.", "Fixed settings of DFT's correction of a hop: it takes up to 10 quasi-Newton steps, which start from the potential's force constants and move no atom over 0.2 Å. They end once the next is predicted to change the energy by under 0.02 eV, or 0.06 after the last that is allowed, and that change is added. A saddle whose first forces reach 0.15 eV/Å (rms) is also tested by a step off it, if any step is left.", "The remaining notes are on the crystal's structure and ground state.", "The gap in r²SCAN is typically 20 to 30% too narrow, by our tests."], "structure": {"cell": {"a": 9.656, "b": 5.635, "c": 5.343}, "sites": [["Zn", "8b", 0.1786, 0.1464, 0], ["Ti", "4a", 0, 0.3331, 0.4812], ["O", "4a", 0, 0.3497, 0.8424], ["N", "8b", 0.1566, 0.1797, 0.3675]], "relaxed_in": "r²SCAN", "starting_structure": "a calculated one, made by putting other elements into a structure from the Materials Project or the Crystallography Open Database and relaxing it with the learned potential PET-OMat"}, "values": {"barrier_eV": 0.55, "path_crosses_the_crystal": "along c", "hops_calculated_in_DFT": [{"between": "two Zn sites", "length_Å": 3.14, "direction": "in the bc plane", "saddle_above_the_lowest_form_eV": 0.55}], "neighbours_of_the_moving_ion": {"at_the_limiting_saddle": "2 N at 1.84 to 1.93 Å, 1 more N at 2.27 Å and 1 Zn at 2.61 Å", "nearest_other_atom_there": "N at 2.79 Å", "nearest_N_there_had_they_not_moved": "1.62 to 1.88 Å", "nearest_N_when_it_is_on_its_lattice_site": "3 at 1.99 Å"}, "size_correction_in_the_barrier_eV": -0.03, "by_the_learned_potential_alone": {"barrier_eV": 0.61, "energies_along_the_limiting_hop_without_size_correction_eV": [0.0, 0.26, 0.64, 0.56, 0.5, 0.36, 0.01], "limiting_hop_bows_by_Å": 0.4}}, "ground_state": {"method": "r²SCAN", "program": "dft", "energy_above_hull_meV_per_atom": 18, "magnetic_order": "none"}, "notes_on_the_results": {"notes": ["On the potential's vacancy and saddle, r²SCAN found forces of 0.10 eV/Å (rms). Relaxing them in r²SCAN moved atoms by up to 0.10 Å. That took 1 step for the vacancy and 1 step for the saddle.", "Of 6 candidate hops, the potential has a finished band for 4. With no correction for the cell's size, it has the limiting hop's top at 0.64 eV. The lowest hops that this calculation left to the potential are one of 3.23 Å, with its top at 0.87 eV; one of 3.14 Å in the ab plane, at 1.14 eV; one of 3.45 Å along a, at 1.40 eV. Those with no finished band include one of 4.66 Å, whose roughly relaxed middle lies at 2.87 eV.", "By the potential alone, on structures that it relaxed and with its size corrections, joining hops into one network in the bc plane takes 0.32 eV more than its own easiest path.", "Joining hops into one network in all three directions takes 1.39 eV, by a calculation that rests partly on structures which only the potential relaxed.", "In the supercell the potential has 0.64 eV for the saddle that limits its own easiest path, and on the same structures, with no atom moved, a second potential, PET-OMat, has 0.53 eV."]}, "run_times": {"this_property": ["The learned potential PET-MAD, relaxations and nudged elastic bands for a vacancy's hops, then single points of the smaller cell in PET-OMat (71 atoms, at least 4 paths, minima and saddles relaxed again with 287 atoms): 2.7 min on 16 vCPUs (AMD EPYC).", "The learned potential PET-MAD, finite-difference Hessian to precondition DFT's steps, 2 runs (71 atoms): 60 to 64 s each on 4 vCPUs (AMD EPYC).", "r²SCAN single point, 4 runs (71 atoms, 1 k-point, charged cell): 30 to 31 s each on 4 vCPUs (Intel Xeon), summing to 2.0 min.", "Together these used 60 vCPU-minutes."]}}